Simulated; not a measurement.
{"series": "β-Hydride elimination from OiPr in M(OiPr)5, in the gas", "what_changes": "the central atom, M", "about": "These values are gathered from the members' own records, and the series may have further members that aren't given here. A pair of members is compared in the methods that have both. The methods disagree on it if two put it in opposite orders, each by more than any stated margin, and it's otherwise too close to tell if one is within that margin. Signs are counted likewise. A percentage is null where the mean size is within the margin. Agreement between methods doesn't show that they're right.", "quantities": [{"quantity": "the reaction's enthalpy at 298 K, in kJ/mol", "methods_and_checks": ["Single points, in Gaussian bases, on PBE0-D3(BJ) structures, with shared vibrational and spin–orbit terms. CCSD(T) is in a triple-zeta basis, with MP2's correction to quadruple zeta. A member may never have been made. The check that follows covers only the members that are marked as within it. On 16 measured enthalpies of reductive elimination (of H2, CH4, SiH4 or a halogen, mostly from groups 13 and 14), ωB97M-V is off by a mean of 11 kJ/mol (3.7%), and passes the marks that were set beforehand."], "members": [{"member": "Nb(OiPr)5", "ωB97M-V": 170.5, "PBE0-D3(BJ)": 172.6, "r²SCAN-D4": 174.5, "ωB97M(2)": 175.8}, {"member": "Mo(OiPr)5", "ωB97M-V": 159.5, "PBE0-D3(BJ)": 165.9, "r²SCAN-D4": 169.6, "ωB97M(2)": 171.7}, {"member": "W(OiPr)5", "ωB97M-V": 162.2, "PBE0-D3(BJ)": 165.6, "r²SCAN-D4": 166.3, "ωB97M(2)": 170.9}], "agreement": {"margin": 4.0, "all methods": {"on_each_member's_sign": {"agree": 3, "disagree": 0}, "on_each_pair's_order": {"agree": 2, "disagree": 0, "too_close_to_tell": 1}}, "PBE0-D3(BJ) against ωB97M-V": {"on_each_member's_sign": {"agree": 3, "disagree": 0}, "on_each_pair's_order": {"agree": 2, "disagree": 0, "too_close_to_tell": 1}, "mean_difference": 3.97, "mean_absolute_difference_as_percent_of_the_mean_size": 2.4, "mean_absolute_difference_in_changes_between_members_as_percent_of_their_mean_size": 39.1}, "r²SCAN-D4 against ωB97M-V": {"on_each_member's_sign": {"agree": 3, "disagree": 0}, "on_each_pair's_order": {"agree": 2, "disagree": 0, "too_close_to_tell": 1}, "mean_difference": 6.07, "mean_absolute_difference_as_percent_of_the_mean_size": 3.7, "mean_absolute_difference_in_changes_between_members_as_percent_of_their_mean_size": 55.5}, "ωB97M(2) against ωB97M-V": {"on_each_member's_sign": {"agree": 3, "disagree": 0}, "on_each_pair's_order": {"agree": 2, "disagree": 0, "too_close_to_tell": 1}, "mean_difference": 8.73, "mean_absolute_difference_as_percent_of_the_mean_size": 5.3, "mean_absolute_difference_in_changes_between_members_as_percent_of_their_mean_size": 62.7}}}, {"quantity": "the saddle point's enthalpy over the separate reactants at 298 K, in kJ/mol", "methods_and_checks": ["Single points, in Gaussian bases, on PBE0-D3(BJ) structures, with shared vibrational and spin–orbit terms. CCSD(T) is in a triple-zeta basis, with MP2's correction to quadruple zeta. A member may never have been made. The check that follows covers only the members that are marked as within it. A check on 9 measured activation energies (of β-hydride elimination from alkyls of B, Al and Ga, and of the decay of SiH4, Si2H6 and GeH4) missed its marks, as only 5 gave a saddle in PBE0. With ωB97M-V added for such saddles, 9 of the same cases give one, and ωB97M-V is off by a mean of 10 kJ/mol (6.3%), and most on Si2H6, whose saddle lies under its products. Its changes between like molecules are 83% off, and too few are clear for a verdict."], "members": [{"member": "Nb(OiPr)5", "note": "In enthalpy the saddle lies below the separate products, so parting those takes more than this barrier.", "ωB97M-V": 146.3, "PBE0-D3(BJ)": 154.5, "r²SCAN-D4": 148.0, "ωB97M(2)": 153.4}, {"member": "Mo(OiPr)5", "note": "In enthalpy the saddle lies below the separate products, so parting those takes more than this barrier.", "ωB97M-V": 145.7, "PBE0-D3(BJ)": 157.6, "r²SCAN-D4": 145.4, "ωB97M(2)": 154.5}, {"member": "W(OiPr)5", "note": "In enthalpy the saddle lies below the separate products, so parting those takes more than this barrier.", "ωB97M-V": 150.5, "PBE0-D3(BJ)": 163.4, "r²SCAN-D4": 151.4, "ωB97M(2)": 156.8}], "agreement": {"margin": 4.0, "all methods": {"on_each_member's_sign": {"agree": 3, "disagree": 0}, "on_each_pair's_order": {"agree": 0, "disagree": 0, "too_close_to_tell": 3}}, "PBE0-D3(BJ) against ωB97M-V": {"on_each_member's_sign": {"agree": 3, "disagree": 0}, "on_each_pair's_order": {"agree": 2, "disagree": 0, "too_close_to_tell": 1}, "mean_difference": 11.0, "mean_absolute_difference_as_percent_of_the_mean_size": 7.5, "mean_absolute_difference_in_changes_between_members_as_percent_of_their_mean_size": null}, "r²SCAN-D4 against ωB97M-V": {"on_each_member's_sign": {"agree": 3, "disagree": 0}, "on_each_pair's_order": {"agree": 1, "disagree": 0, "too_close_to_tell": 2}, "mean_difference": 0.767, "mean_absolute_difference_as_percent_of_the_mean_size": 0.7, "mean_absolute_difference_in_changes_between_members_as_percent_of_their_mean_size": null}, "ωB97M(2) against ωB97M-V": {"on_each_member's_sign": {"agree": 3, "disagree": 0}, "on_each_pair's_order": {"agree": 0, "disagree": 0, "too_close_to_tell": 3}, "mean_difference": 7.4, "mean_absolute_difference_as_percent_of_the_mean_size": 5.0, "mean_absolute_difference_in_changes_between_members_as_percent_of_their_mean_size": null}}}]}